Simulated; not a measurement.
{"step": "CH3NH2* → CH3* + NH2*", "face": "HfN(100)", "about": "Part of a network of reactions for the thermal atomic layer deposition of HfN on itself. The slab was cut from the crystal at rev-vdW-DF2's lattice (a = 4.529 Å), and is 6.9 Å thick, with its lowest 50% of atoms held and Hf and N outermost. In rev-vdW-DF2 it had the lowest surface energy of 6 endings with the film's own formula, of 6 low-index faces that aren't polar, each in its smallest cell. In rev-vdW-DF2's tests of this slab with Cl, CO and an adatom, a finer k-mesh than the energies' moved an energy of adsorption by up to 0.02 eV (1.1%), a wider cell (where the site was the same) by 0.01 eV (0.6%), and more held layers by 0.07 eV (3.0%), where the percentages are of those energies' mean size. Its low work function can bring the program's warning of density in the vacuum, but 7.5 Å more vacuum moved the energies of NH₃, NH₂ and Br by at most 0.001 eV (0.1% of their binding). Vibrations are taken on a rigid slab, so by the reduced mass the stretch of a bond to one of its N, other than H's, can be a quarter or more too low.", "method": "Plane-wave PAW DFT in our DFT code. rev-vdW-DF2 made the structures and vibrations, from starts that learned potentials proposed, and r²SCAN+rVV10, optB88-vdW and RPBE are single points on those structures. optB88-vdW is close kin to rev-vdW-DF2, so their agreement shows little, and RPBE has no dispersion, so it binds large fragments too weakly. A star marks what is adsorbed. Each fragment is alone in its cell on a clean face, where a film that grows is crowded and rough. Energies are electronic, with no zero-point energy unless they say so. The slab is Hf40N40, with its lowest 40 atoms held, in a cell of 1.03 nm² by 25 Å, with a dipole correction. Its k-mesh is 2×2 shifted for structures and 3×3 for energies, which are extrapolated from a Gaussian smearing of 0.2 eV. Each energy had a search for lower electronic states. rev-vdW-DF2's also tested for a magnet, and the other methods have spin only where it found one. Wavenumbers are with the slab held still, so by the reduced mass the stretch of a bond to one of its atoms is too low, by up to about half where that atom is much the lighter. Reactants and products are each at their lowest found, and apart, from runs that aren't among those timed here. Free molecules and solids were relaxed in rev-vdW-DF2 too, in cells and meshes of their own, and each method has one cutoff for them and the slab. Atoms count as bonded within 1.22 times the sum of their covalent radii plus 0.1 Å, and hollows of different stacking aren't told apart.", "search": "The learned potential PET-MAD began 18 scans and 40 guesses with the bonds half made, and refined the lowest, which it also tried at 24 other places. Another learned potential climbed from 32 copies of the lowest tops. DFT tried 3 of the lowest paths, and a lower one may exist. Moves between sites and conformers are taken to be faster than the step. One calculator jumped between all these structures, which is the likely cause of any warning on its trajectory's energy.", "known_errors": ["Against 15 barriers of small molecules on Ru, Rh, Ir and NiAl, derived from measurements (three are those of functionals that match molecular beams, one of them RPBE), the mean absolute error was 0.41 eV (46% of the mean size) in rev-vdW-DF2, 0.50 (55%) in r²SCAN+rVV10, 0.35 (39%) in optB88-vdW and 0.16 (18%) in RPBE. On average rev-vdW-DF2 put the 7 from the gas 0.56 eV (77%) too low, the 5 splittings on the surface 0.29 eV (31%) too low and the 3 recombinations 0.28 eV (22%) too high. In rev-vdW-DF2, 29 differences between them of over 0.2 eV (0.87 on average) were 58% off, and 86% had the right sign. So rev-vdW-DF2 missed our pass mark (0.2 eV and 25%, with differences under 50% off and 85% right in sign). RPBE met it. Trends between faces are barely tested. No measured case had a halogen, a precursor or a large ligand, or was on Mo or a silicide.", "A random 162 steps were searched again on PET-MAD alone, about three times as hard and from another seed. In rev-vdW-DF2 its top was over 0.1 eV lower (about 14% of a typical barrier) in 24, and that much higher in 11. Only 10 of the lower ones were converged saddles that lead to the products, and those were at most 0.5 eV lower.", "As a test of the program alone, VASP made r²SCAN+rVV10 single points on the same structures for 1099 steps of smaller fragments without spin. Its barriers differed from our DFT code's by a mean 0.004 eV (0.6% of their mean size), and by at most 0.03."], "outcome": "The top is a saddle that was converged on DFT's forces, with a negative curvature along its mode. DFT relaxations from its two sides gave the structures before and after it. Those could stop at 0.05 eV/Å, so either may be a shelf and no true minimum.", "top_above_the_reactants_eV": {"rev-vdW-DF2": 1.52, "r²SCAN+rVV10": 1.39, "optB88-vdW": 1.43, "RPBE": 1.5, "range": "0.13 eV, 9% of their mean size (0.13 eV without RPBE)"}, "top_above_the_free_molecule_eV": {"rev-vdW-DF2": 0.31, "r²SCAN+rVV10": 0.04, "optB88-vdW": 0.15, "RPBE": 0.95, "range": "0.91 eV, 251% of their mean size (0.27 eV without RPBE)", "signs": "agree"}, "reaction_energy_eV": {"rev-vdW-DF2": -0.98, "r²SCAN+rVV10": -1.37, "optB88-vdW": -1.15, "RPBE": -1.1, "range": "0.39 eV, 34% of their mean size (0.39 eV without RPBE)", "signs": "agree"}, "rates": {"about": "By transition-state theory, at kT/h over the highest in free energy of the top and the two sides, with no tunnelling, diffusion or count of equivalent paths. Where two fragments meet, a constant is per site, and is to be multiplied by both coverages. The adsorbate's atoms vibrate harmonically on a rigid slab, with imaginary modes and those under 50 cm⁻¹ raised to that, which understates the entropy of what is loosely bound.", "°C": [200, 300, 400], "forward": {"rev-vdW-DF2_zero_point_change_to_the_top_eV": -0.2, "rev-vdW-DF2_prefactor_over_the_top_at_300_°C_per_s": "5.3e+12", "log10_rate_constant_per_s": {"rev-vdW-DF2": [-1.5, 1.1, 3.0], "r²SCAN+rVV10": [-0.1, 2.3, 4.0], "optB88-vdW": [-0.5, 1.9, 3.6], "RPBE": [-1.3, 1.3, 3.1], "range": [1.4, 1.2, 1.0], "range_without_RPBE": [1.4, 1.2, 1.0]}}, "backward": {"rev-vdW-DF2_zero_point_change_to_the_top_eV": -0.02, "rev-vdW-DF2_prefactor_over_the_top_at_300_°C_per_s": "3.4e+12", "log10_rate_constant_per_s": {"rev-vdW-DF2": [-14.0, -9.3, -6.0], "r²SCAN+rVV10": [-16.6, -11.5, -7.9], "optB88-vdW": [-14.8, -10.0, -6.6], "RPBE": [-15.0, -10.2, -6.8], "range": [2.6, 2.2, 1.9], "range_without_RPBE": [2.6, 2.2, 1.9]}}, "from_the_gas": {"about": "Of an ideal gas that is trapped at every collision, and then either leaves or takes this step, on 15 sites a nm².", "collisions_per_site_and_s_at_10_Pa": [14000.0, 13000.0, 12000.0], "log10_chance_per_collision": {"rev-vdW-DF2": [-5.9, -5.3, -4.8], "r²SCAN+rVV10": [-3.1, -3.0, -2.9], "optB88-vdW": [-4.2, -3.9, -3.7], "RPBE": [-12.6, -10.9, -9.6], "range": [9.5, 7.9, 6.7], "range_without_RPBE": [2.8, 2.3, 1.9]}}}, "in_rev-vdW-DF2": {"apart": {"CH3NH2*": "N to 1 Hf", "CH3*": "C to 1 Hf", "NH2*": "N to 2 Hf"}, "along_the_path": {"before": {"eV_against_the_top_on_the_structures_mesh": -1.51, "parting_C1–N5_Å": 1.48, "bonded": "N to 1 Hf"}, "top": {"eV_against_the_top_on_the_structures_mesh": 0.0, "parting_C1–N5_Å": 2.17, "bonded": "N to 1 Hf"}, "after": {"eV_against_the_top_on_the_structures_mesh": -2.51, "parting_C1–N5_Å": 3.44, "bonded": "C to 1 Hf; N to 1 Hf"}}, "at_the_top": {"bonds_to_the_slab_Å": {"N5–Hf(s)": [2.21]}, "own_bonds_Å": {"C1–H2": 1.09, "C1–H3": 1.09, "C1–H4": 1.09, "N5–H6": 1.02, "N5–H7": 1.02}, "bader_charge_e": -0.56, "bader_charges_e": {"C1": -0.17, "H2": 0.01, "H3": 0.02, "H4": 0.01, "N5": -1.08, "H6": 0.33, "H7": 0.33}, "work_function_eV": {"clean": 2.87, "with_it": 2.87}, "d_band_centre_of_the_bonded_atoms_when_clean_eV": 1.44, "moment_of_the_cell_μB": 0.67, "largest_move_of_a_slab_atom_Å": 0.19, "wavenumbers_cm-1": "466i 101 116 141 208 264 388 445 525 585 664 700 714 1365 1370 1504 2963 3110 3144 3358 3446", "structure_Å": "C1 0.00 0.00 2.66; H2 0.37 -0.88 2.13; H3 0.34 0.11 3.69; H4 -0.24 0.92 2.13; N5 -2.02 -0.68 2.25; H6 -2.53 0.01 2.81; H7 -2.00 -1.54 2.81; Hf(s) -2.21 -0.74 0.05"}}, "notes": ["The top's structure and vibrations were found without spin. Its single point has spin, which lowers it by 0.03 eV in rev-vdW-DF2.", "No barrier was sought between the gas and its adsorbed state."], "run_times": ["a search for a fragment's poses with the learned potential PET-MAD (87 atoms): 178 s on 16 vCPUs (AMD EPYC).", "a search for a step's saddles with the learned potential PET-MAD (87 atoms): 899 s on 16 vCPUs (Intel Xeon).", "rev-vdW-DF2 search for a saddle and its ends in our DFT code, with the learned potential PET-MAD choosing the steps, 2 runs (87 atoms): 1,571 to 2,240 s each on 16 vCPUs (Intel Xeon).", "rev-vdW-DF2 relaxation of a slab in our DFT code (80 atoms): 41 s on 16 vCPUs (AMD EPYC).", "rev-vdW-DF2 single point on a slab in our DFT code, with a search for lower electronic states, 3 runs (80 to 87 atoms): 50 to 1,077 s each on 16 vCPUs (AMD EPYC, Intel Xeon).", "r²SCAN+rVV10 single point on a slab in our DFT code, with a search for lower electronic states, 2 runs (80 to 87 atoms): 185 to 584 s each on 16 vCPUs (AMD EPYC, Intel Xeon).", "optB88-vdW single point on a slab in our DFT code, with a search for lower electronic states, 2 runs (80 to 87 atoms): 68 to 458 s each on 16 vCPUs (AMD EPYC).", "RPBE single point on a slab in our DFT code, with a search for lower electronic states, 2 runs (80 to 87 atoms): 60 to 379 s each on 16 vCPUs (AMD EPYC).", "searches for saddles and their ends with a learned potential, and not DFT (87 atoms): 28 s on one shared H100.", "rev-vdW-DF2 force constants of an adsorbate by finite differences in our DFT code, 2 runs (87 atoms): 755 to 773 s each on 16 vCPUs (Intel Xeon)."]}